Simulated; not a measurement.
{"formula": "PbGa2Sb2O7", "space_group": "R32", "property": "refractive index and optical absorption", "method": {"name": "r²SCAN with spin–orbit coupling, by independent particles, with the shift that would give HSE06's gap without the coupling, and without excitons, local fields or phonons", "program": "dft", "known_error": "In our tests it missed 15 measured gaps of compounds of Tl, Pb or Bi by 0.4 eV on average, mostly too low, and eight refractive indices were 4% too high."}, "notes": ["Each transition is smeared by 0.1 eV, which limits how well an onset is placed.", "The onsets share the error of HSE06's gap. In our tests on 31 oxides and halides of Zn, Cd, Ga, In, Ge, Sn or Sb, HSE06's gap was nearly always narrower than the measured one, by 0.55 eV on average.", "The remaining notes are on the crystal's structure and ground state.", "The gap in r²SCAN is typically 20 to 30% too narrow, by our tests."], "structure": {"cell": {"a": 5.452, "c": 23.864}, "sites": [["Pb", "3a", 0, 0, 0], ["Ga", "6c", 0, 0, 0.4247], ["Sb", "6c", 0, 0, 0.2231], ["O", "3b", 0, 0, 0.5], ["O", "18f", 0.0102, 0.6234, 0.9342]], "relaxed_in": "r²SCAN", "starting_structure": "a calculated one, made by putting other elements into a structure from the Materials Project or the Crystallography Open Database and relaxing it with the learned potential PET-OMat"}, "values": {"refractive_index_at_long_wavelengths": 1.99, "electronic_permittivity": 3.95, "refractive_index_at_589_nm": 2.05, "refractive_index_at_589_nm_by_polarisation": {"across c": 2.08, "along c": 2.01}, "birefringence_at_long_wavelengths": 0.064, "birefringence_at_589_nm": 0.073, "abbe_number": 20, "onset_of_direct_absorption_at_1_per_μm_eV": 4.2, "onset_above_band_gap_eV": 0.61, "onset_of_direct_absorption_at_10_per_μm_eV": 4.36, "direct_absorption_at_589_nm_per_μm": 0, "efficiency_of_an_ideal_solar_cell_0.5_μm_thick_by_direct_absorption_percent": 0.0}, "ground_state": {"method": "r²SCAN", "program": "dft", "energy_above_hull_meV_per_atom": 48, "magnetic_order": "none"}, "notes_on_the_results": {"notes": ["Every transition is moved up by 0.80 eV, which without the coupling would make the least direct gap 4.44 eV, as in HSE06. The coupling narrows r²SCAN's least direct gap by 0.24 eV, to 3.40 eV, which the shift makes 4.20 eV. It narrows r²SCAN's band gap by 0.10 eV, and the same change turns the 3.69 eV in HSE06 into 3.59 eV.", "The polarisations' onsets lie close together: their spread, from where one reaches 1 per μm to where all do, is 0.02 eV.", "Up to 11 eV, the mean ε₂, smoothed by 0.1 eV, has a peak of 4.5 at 6.5 eV.", "Without the coupling, by the same functional and shift, absorption would reach 1 per μm at 4.44 eV, which is 0.75 eV above its band gap of 3.69 eV; the index at 589 nm would be 2.03; the Abbe number would be 21.6; a film's efficiency would be 0.0%."]}, "run_times": {"this_property": ["r²SCAN single point, 2 runs (12 atoms): 9 s (49 k-points) and 20 s (196 k-points) on 4 vCPUs (Intel Xeon).", "HSE06 single point with band energies (12 atoms, 36 k-points, bands at 6 k-points): 26 s on 16 vCPUs (Intel Xeon).", "r²SCAN+SOC single point with band energies (12 atoms, 49 k-points, with a search for the band edges over many further k-points): 6 s on 16 vCPUs (AMD EPYC).", "r²SCAN+SOC single point with independent-particle optics (12 atoms, 108 k-points, 6,912-point k-mesh for the optics, 196 bands): 12 min on 16 vCPUs (Intel Xeon).", "r²SCAN single point with independent-particle optics (12 atoms, 108 k-points, 6,912-point k-mesh for the optics, 98 bands): 93 s on 16 vCPUs (AMD EPYC).", "r²SCAN single point with independent-particle optics (12 atoms, 108 k-points, 98 bands, k·p interpolation between the k-points): 61 s on 4 vCPUs (Intel Xeon).", "Together these used 3.9 vCPU-hours."]}}